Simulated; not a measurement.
{"formula": "C11H9Cl2N3O4", "space_group": "P-1", "property": "band gap", "method": {"name": "HSE06, without phonons or spin–orbit coupling, but for the values that name the coupling", "program": "dft", "known_error": ""}, "notes": ["Coordinates of k are in the reciprocal axes of the conventional cell."], "structure": {"cell": {"a": 7.967, "b": 9.045, "c": 9.48, "alpha": 112.8, "beta": 96.4, "gamma": 97}, "sites": [["C", "2i", 0.0295, 0.2664, 0.4524], ["C", "2i", 0.0974, 0.8802, 0.6061], ["C", "2i", 0.175, 0.443, 0.9381], ["C", "2i", 0.1905, 0.4232, 0.0943], ["C", "2i", 0.2133, 0.9667, 0.0616], ["C", "2i", 0.2774, 0.9864, 0.3009], ["C", "2i", 0.294, 0.5658, 0.9286], ["C", "2i", 0.319, 0.5362, 0.2214], ["C", "2i", 0.3917, 0.1003, 0.2834], ["C", "2i", 0.426, 0.6664, 0.0515], ["C", "2i", 0.4339, 0.6486, 0.203], ["H", "2i", 0.0219, 0.6329, 0.4684], ["H", "2i", 0.0632, 0.2937, 0.3553], ["H", "2i", 0.0688, 0.8077, 0.1369], ["H", "2i", 0.1438, 0.2517, 0.5168], ["H", "2i", 0.1521, 0.9258, 0.9426], ["H", "2i", 0.2648, 0.9578, 0.3997], ["H", "2i", 0.374, 0.1756, 0.7161], ["H", "2i", 0.4091, 0.1538, 0.0814], ["H", "2i", 0.4966, 0.19, 0.3646], ["O", "2i", 0.057, 0.349, 0.8328], ["O", "2i", 0.0912, 0.3131, 0.1018], ["O", "2i", 0.4451, 0.2506, 0.683], ["O", "2i", 0.4608, 0.2258, 0.95], ["N", "2i", 0.1675, 0.9054, 0.1614], ["N", "2i", 0.1995, 0.9977, 0.6543], ["N", "2i", 0.349, 0.0853, 0.1338], ["Cl", "2i", 0.2791, 0.5991, 0.76], ["Cl", "2i", 0.3296, 0.524, 0.3988]], "relaxed_in": "r²SCAN+rVV10", "starting_structure": "a measured one from the Crystallography Open Database"}, "values": {"band_gap_eV": 2.06, "gap_type": "direct", "valence_top_at": "zone-boundary point k = (0.5, −0.5, 0.5)", "conduction_bottom_at": "zone-boundary point k = (0.5, −0.5, 0.5)", "least_direct_gap_eV": 2.06, "band_gap_with_spin_orbit_eV": 2.06}, "ground_state": {"method": "r²SCAN+rVV10", "program": "dft", "energy_above_hull_meV_per_atom": 314, "band_gap_eV": 1.31, "magnetic_order": "none"}, "notes_on_the_results": {"notes": ["The conduction bands are as low at the zone-boundary point k = (0.5, 0, 0), to within 0.01 eV.", "Spin–orbit coupling doesn't change the gap in r²SCAN on this structure, and so is taken not to change HSE06's.", "The remaining notes are on the crystal's structure and ground state.", "Its volume ends 8% smaller than in the measured structure from which it began. The calculation leaves out thermal and zero-point expansion."]}, "run_times": {"this_property": ["HSE06 single point with band energies (58 atoms, 18 k-points, bands at 6 k-points): 28 s on 32 vCPUs (AMD EPYC).", "r²SCAN single point, 2 runs (58 atoms): 10 s (18 k-points) and 15 s (80 k-points) on 16 vCPUs (AMD EPYC).", "r²SCAN single point with band energies, 2 runs (58 atoms, 18 k-points): 42 s (bands at 78 k-points) and 46 s (bands at 59 k-points) on 16 vCPUs (Intel Xeon).", "r²SCAN+SOC single point with band energies (58 atoms, 18 k-points, with a search for the band edges over many further k-points): 20 s on 16 vCPUs (AMD EPYC).", "Together these used 50 vCPU-minutes.", "Of these, the runs added for a study of the band edges with spin–orbit coupling (methods run: r²SCAN, r²SCAN+SOC) used 35 vCPU-minutes.", "A calculation may also rest on runs that weren't added for it."]}}